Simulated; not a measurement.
{"what": "Modifying a surface, as before an etch: added F, on TiN(111), with a full layer of O in the places of the next N", "coverage": "18 F atoms in the cell, which is 19.4 per nm², or 3/2 for each (1×1) cell of the unreconstructed face", "series": "The coverage changes, through 3, 6, 9, 12 and 18 in the cell.", "method": "Plane-wave PAW DFT in our DFT code, with a smooth cutoff centred on 570 eV, a shifted 3×3 mesh, a dipole correction, and Gaussian smearing of 0.2 eV, extrapolated to zero. Slabs and gases were relaxed in r²SCAN+rVV10. RPBE and rev-vdW-DF2 are single points on the r²SCAN+rVV10 structures and lattice, and of those only rev-vdW-DF2 has dispersion. The cell keeps the untreated lattice, so a modified layer can be strained. Energies have no zero-point, thermal or spin–orbit terms, and none is a barrier. Each slab's energy had a search for lower electronic states, spin-polarised ones included. Each gas is the lowest of a few shapes, in each functional's own lowest spin, which needn't be the measured ground state.", "starting_surface": "Ti₄₈N₃₆O₂₄, over 92.7 Å². The slab was cut from the bulk crystal, with 7 atomic layers, of which 4 are Ti. The lowest 3 are held at the bulk's places. A held layer of O covers its back. The full, ordered layer is an idealised ending.", "search": "Basin hopping with short anneals, on the learned potentials PET-MAD-XS and PET-MAD-S (1.6), which have no spin, tried 23,012 structures, with the added atoms on the surface, in its bonds and beneath it. From the lowest, 200 more were tried on another learned potential. The lowest structures with other added elements were also tried here, first on a learned potential. The surface's own atoms could move, but none was added or lost. A structure didn't count if a molecule had come off, if two like added atoms had bonded, if one lay among the held atoms, or if it stood over 6 Å above the starting top. DFT calculated 17 of them and relaxed 5, with PET-MAD-S choosing the optimiser's steps. DFT ranked them without spin, apart from the few that had a search for lower states, and then tried 16 of the others again with spin. The lowest in this cell needn't be the real surface's form, nor one that it can reach.", "known_errors": "This surface's values haven't been checked against measurements. On elemental metals, r²SCAN+rVV10 overbound 14 measured adatoms by a mean 12% of their bonds (0.41 eV), and RPBE erred by 5%. Against nine measured enthalpies of reactions among main-group gases, the bare electronic energies were off by a mean 2% (0.16 eV) in r²SCAN+rVV10, 8% in RPBE, 5% in rev-vdW-DF2 and 2% in HSE06. Against four of tungsten's fluorides, which also lack spin–orbit coupling, r²SCAN+rVV10 overbound by a mean 7% (0.9 eV). Removal energies haven't been checked against measurements, and aren't etch rates. They can jump by several eV between coverages, with how well the hole heals. Of about 1,600 whose remaining atoms another calculation also reached, a fifth were over 10% lower with the rest in its lowest known form. RPBE's removal energies can be far below the others'. In one test each on Si, TiN and HfO₂, relaxing the slabs in RPBE at its own volume raised them by 1, 5 and 19% (up to 0.65 eV), which closed under a fifth of that difference. A second search, twice as hard and from another seed, ended over 0.05 eV a cell above or below the first in 3 of 78 plain overlayers, and in 33 of 76 rebuilt layers. Those 33 differed by a median 3% of the mean reaction energy (0.04 eV), and four by over 10%. On the same structures and one k-point, VASP differed from our DFT code by a mean 0.7% in both 173 reaction energies (0.01 eV) and 100 removal energies (0.03 eV). Lower structures can still have been missed. A rebuilt layer's shift of levels depends on the structure that its search ended in, which all the methods share. In 76 such layers a second search moved it by a mean 22% (0.24 eV) in r²SCAN+rVV10, and by up to 2 eV, with a change of sign. It moved 78 plain overlayers' shifts by a mean 4%, and seven of those by 0.05 to 0.5 eV.", "lowest_structure_in_r²SCAN+rVV10": "Back bonds broken in the cell: 36. Added atoms that lie beneath a neighbour: 6. Atoms other than H, N, O, S and halogens that lie over 1.2 Å from the starting places that they best match: 10 Ti (up to 5.4 Å; 10 lifted by over 1.5 Å, and at most 4.6). With so many moved, another matching of the atoms could give far fewer broken and new bonds. New bonds among the surface's own atoms: 2 Ti–O.", "reaction_energies_eV (negative is downhill)": [{"reaction": "1/2 F₂(g) → F(surface)", "mean_from_the_starting_surface": {"r²SCAN+rVV10": -3.61, "RPBE": -3.23, "rev-vdW-DF2": -3.31}, "methods_on_its_sign": "they agree", "mean_from_12_to_18_in_the_cell": {"r²SCAN+rVV10": -3.43, "RPBE": -3.18, "rev-vdW-DF2": -3.14}}, {"reaction": "F(g) → F(surface)", "mean_from_the_starting_surface": {"r²SCAN+rVV10": -4.47, "RPBE": -4.21, "rev-vdW-DF2": -4.48}, "methods_on_its_sign": "they agree"}, {"reaction": "HF(g) → F(surface) + 1/2 H₂(g)", "mean_from_the_starting_surface": {"r²SCAN+rVV10": -0.79, "RPBE": -0.53, "rev-vdW-DF2": -0.6}, "methods_on_its_sign": "they agree"}], "taking_off_an_atom": {"about": "The energy to take one atom of the surface into the gas, alone or with ligands from within 5 Å. PET-MAD-S ranked up to 12 unlike atoms that have enough within that reach, mostly with only their own and the nearest others, and DFT relaxed what the easiest of those left behind. That had no further search, so each value is an upper bound on its reaction's energy in this cell. A lone atom was taken from a modified site. Bonds and moves are net changes, since a like atom can drop into the hole. Only these products were tried.", "from_this_surface": [{"leaves_as": "TiF₃(g)", "its_unpaired_electrons_in_r²SCAN+rVV10": 1, "energy_eV": {"r²SCAN+rVV10": 3.45, "RPBE": 2.19, "rev-vdW-DF2": 3.21}, "methods_on_the_sign": "they agree", "bonds_cut": {"Ti–F": 3}, "its_ligands": "It had 3 of its 3 ligands already.", "atoms_tried": 5, "largest_move_of_the_rest_Å": 0.32}, {"leaves_as": "TiF₄(g)", "its_unpaired_electrons_in_r²SCAN+rVV10": 0, "energy_eV": {"r²SCAN+rVV10": 1.54, "RPBE": -0.01, "rev-vdW-DF2": 1.08}, "methods_on_the_sign": "too near zero to tell", "bonds_cut": {"Ti–F": 3}, "its_ligands": "It had 4 of its 4 ligands already.", "atoms_tried": 5, "largest_move_of_the_rest_Å": 0.31}], "from_the_starting_surface": [{"leaves_as": "Ti(g)", "its_unpaired_electrons_in_r²SCAN+rVV10": 4, "energy_eV": {"r²SCAN+rVV10": 8.48, "RPBE": 7.78, "rev-vdW-DF2": 9.11}, "methods_on_the_sign": "they agree", "bonds_cut": {"Ti–N": 3, "Ti–O": 3}, "atoms_tried": 1, "largest_move_of_the_rest_Å": 0.24}]}, "the_modified_layer": {"about": "All in r²SCAN+rVV10, as means over each group. For the surface's own atoms, two numbers are the values before and after the modification. Bonds are judged by distance. A back bond joins two of the starting surface's atoms, other than H and terminal groups, and counts as broken once it's 25% longer or another atom has gone into it. ICOHP (more negative for a stronger covalent bond, and not a bond energy) and the bond order ICOBI come from our DFT code's own, still provisional projection, and compare only between bonds of the same elements. Bader's charges are left out where their basins are in doubt. Löwdin's depend on the projection, and show only trends.", "added_atoms": [{"atoms": "6 F, bonded to 2 Ti", "height_over_those_Å": 1.1, "Bader_charge_e": -0.69, "Löwdin_charge_e": -0.45, "F–Ti": {"length_Å": 1.994, "range_Å": [1.88, 2.12], "ICOHP_eV": -3.25, "ICOBI": 0.41}}, {"atoms": "6 F, bonded to 2 Ti, with at least one of those over 0.6 Å above it", "height_over_those_Å": -0.08, "Bader_charge_e": -0.71, "Löwdin_charge_e": -0.48, "F–Ti": {"length_Å": 2.01, "range_Å": [1.87, 2.16], "ICOHP_eV": -3.19, "ICOBI": 0.4}}, {"atoms": "6 F, bonded to 1 Ti", "height_over_those_Å": 0.77, "Bader_charge_e": -0.57, "Löwdin_charge_e": -0.35, "F–Ti": {"length_Å": 1.741, "ICOHP_eV": -6.49, "ICOBI": 0.99}}], "lowest_and_highest_added_atom_over_the_starting_top_Å": [2.14, 4.59], "mean_distance_to_the_nearest_like_added_atom_Å": {"F": 2.66}, "the_surface's_atoms": [{"atoms": "6 lifted Ti, bonded to 3 F of the added atoms", "rise_Å": 2.02, "Bader_charge_e": [2.09, 2.41], "change_of_Löwdin_charge_e": 0.36, "back_bonds_an_atom": {"before": 6.0, "kept": 3.0, "broken": 3.0}, "kept_back_bonds": {"to": "O", "length_Å": [1.957, 1.939], "ICOHP_eV": [-4.21, -4.71], "ICOBI": [0.599, 0.758]}}, {"atoms": "2 lifted Ti, bonded to 6 F of the added atoms", "rise_Å": 4.59, "Bader_charge_e": [2.09, 2.48], "change_of_Löwdin_charge_e": 0.47, "back_bonds_an_atom": {"before": 6.0, "kept": 0.0, "broken": 6.0}}], "broken_back_bonds_in_the_cell": 36}, "levels_eV": {"work_function_before_and_after": {"r²SCAN+rVV10": [5.63, 7.29], "RPBE": [5.37, 6.99], "rev-vdW-DF2": [5.81, 7.37]}, "its_change": {"r²SCAN+rVV10": 1.66, "RPBE": 1.62, "rev-vdW-DF2": 1.56}}, "other_structures": {"others_that_r²SCAN+rVV10_relaxed_to_within_0.01_to_0.2_eV_a_cell": 1, "some_with_other_sites_or_bonds (which needn't be the next lowest)": [{"r²SCAN+rVV10_energy_above_this_one_eV_a_cell": 0.28, "added_atoms": "7 F bonded to 2 Ti; 6 F bonded to 1 Ti; 5 F bonded to 2 Ti, with at least one of those over 0.6 Å above it. Broken bonds of the surface's own: 36. New ones: 2."}]}, "structure": {"about": "Relaxed in r²SCAN+rVV10, in Cartesian Å, and without its 60 deepest atoms.", "cell": [[10.347, 0.0, 0.0], [-5.174, 8.961, 0.0], [0.0, 0.0, 29.0]], "added": ["F 9.96 0.24 15.81", "F 4.81 0.28 15.79", "F 2.30 1.23 15.60", "F -2.43 7.51 15.60", "F 2.66 7.54 15.60", "F 7.49 1.27 15.59", "F 3.95 1.61 13.59", "F 9.14 1.61 13.58", "F 4.48 7.86 13.58", "F -0.68 7.86 13.57", "F 4.46 4.22 13.47", "F -0.71 4.23 13.47", "F 6.56 6.09 13.45", "F 1.39 6.09 13.44", "F 1.79 3.25 13.39", "F 6.96 3.25 13.39", "F -3.32 8.77 13.38", "F 1.86 8.79 13.37"], "others": ["Ti 3.34 0.02 14.89", "Ti 8.50 0.03 14.89", "Ti 8.53 2.89 12.36", "Ti 3.35 2.89 12.36", "Ti 5.95 4.70 12.34", "Ti 0.78 4.71 12.34", "Ti -4.46 7.73 12.27", "Ti 0.72 7.73 12.26", "O 5.09 6.06 11.46", "O -0.08 6.07 11.45", "O 7.65 4.57 11.43", "O 2.47 4.57 11.43", "O 5.02 3.25 11.32", "O -0.15 3.25 11.32", "O 2.78 1.61 11.28", "O 7.95 1.61 11.28", "O 5.02 8.83 11.25", "O -0.16 8.83 11.24", "O -2.73 7.52 11.18", "O 2.44 7.52 11.17", "Ti 8.50 0.07 10.35", "Ti 3.33 0.07 10.35", "Ti -1.96 5.97 10.25", "Ti 3.22 5.97 10.25", "Ti 5.11 3.00 9.48", "Ti -0.06 3.00 9.48", "N 4.20 4.65 9.01", "N -0.97 4.65 9.01", "N 4.19 7.44 8.99", "N -0.99 7.44 8.99", "N 9.40 1.35 8.97", "N 4.23 1.35 8.97", "N 1.79 5.97 8.90", "N -3.38 5.97 8.90", "N 1.79 0.02 8.86", "N 6.97 0.02 8.86", "N 6.87 3.00 8.85", "N 1.69 3.00 8.85", "Ti 5.23 0.04 7.93", "Ti 0.05 0.04 7.93", "Ti 0.03 5.94 7.93", "Ti 5.20 5.94 7.93", "Ti 2.53 1.58 7.86", "Ti 7.70 1.58 7.86", "Ti 7.69 4.40 7.84", "Ti 2.52 4.40 7.84", "Ti 2.58 7.49 7.81", "Ti -2.60 7.49 7.81"]}, "run_times": ["r²SCAN+rVV10 relaxation of the starting surface in our DFT code, with other functionals' single points (108 atoms): 2,402 s on 16 vCPUs (AMD EPYC).", "r²SCAN+rVV10 relaxations of a gas in our DFT code, with other functionals' single points, 7 runs (1 to 5 atoms): 29 to 1,851 s each on 8 vCPUs (AMD EPYC, AMD EPYC 9755).", "relaxations with the treatment undone, on the learned potential PET-MAD-S (1.6): 28 s on 32 vCPUs (Intel Xeon).", "r²SCAN+rVV10 relaxations of the surfaces that products leave behind, in our DFT code, with other functionals' single points, 2 runs (107 to 122 atoms): 1,556 to 3,853 s each on 32 vCPUs (AMD EPYC 9755, Intel Xeon).", "basin hopping on the learned potentials PET-MAD-XS and PET-MAD-S (1.6), 2 runs (126 atoms): 3,199 to 3,511 s each on 16 vCPUs (AMD EPYC).", "random changes to structures, with no calculation: 7 s on 4 vCPUs (AMD EPYC).", "relaxations with a learned potential, and not DFT, 2 runs (126 atoms): 1 to 43 s each on one shared H100.", "r²SCAN+rVV10 relaxations of a coverage's candidates in our DFT code, with other functionals' single points, 2 runs (126 atoms): 3,911 to 9,229 s each on 32 vCPUs (AMD EPYC 9755, Intel Xeon).", "a look for atoms to remove, on the learned potential PET-MAD-S (1.6): 39 s on 32 vCPUs (AMD EPYC 9755)."]}